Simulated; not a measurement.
{"formula": "NaGeAs3", "space_group": "P2_1/m", "property": "effective masses", "method": {"name": "r²SCAN+rVV10 without spin–orbit coupling or phonons, as the bare bands' conductivity masses, averaged over each edge's carriers at 300 K", "program": "The DFT code and BoltzTraP2 26.3.1", "known_error": "In our tests against HSE06 with spin–orbit coupling, r²SCAN's mean masses were 8% off for the electrons of 12 semiconductors and 13% off for the holes of nine, which were mostly too light."}, "notes": ["A carrier's mass is the harmonic mean over directions.", "The distance to the next band is the least at one k-point, among the states within 0.1 eV of the edge.", "Coordinates of k are in the reciprocal axes of the conventional cell."], "caution": "Some of these results are doubtful; see the notes after them.", "structure": {"cell": {"a": 5.061, "b": 7.374, "c": 6.669, "beta": 104.13}, "sites": [["Na", "2e", 0.0211, 0.25, 0.0154], ["Ge", "2e", 0.4945, 0.25, 0.6969], ["As", "2e", 0.5395, 0.25, 0.3323], ["As", "4f", 0.1507, 0.002, 0.6757]], "relaxed_in": "r²SCAN+rVV10", "starting_structure": "a calculated one from the Alexandria database"}, "values": {"electron_mass_mₑ": 0.21, "electron_masses_by_direction_mₑ": {"at 5° from [10−1]": 0.099, "at 21° from [101]": 0.27, "along b": 1.4}, "electron_density_of_states_mass_mₑ": 0.31, "effective_density_of_conduction_states_at_300_K_per_cm3": 4.4e+18, "conduction_bottom_at": "zone-boundary point k = (0, 0, 0.5)", "distance_to_the_next_conduction_band_eV": 0.18, "hole_mass_mₑ": 0.46, "hole_masses_by_direction_mₑ": {"normal to the bc plane": 0.2, "along b": 1.3, "along c": 1.7}, "hole_density_of_states_mass_mₑ": 1.9, "effective_density_of_valence_states_at_300_K_per_cm3": 6.5e+19, "valence_top_at": "near k = (0.05, 0, −0.16)", "distance_to_the_next_valence_band_eV": 0.64}, "ground_state": {"method": "r²SCAN+rVV10", "program": "dft", "energy_above_hull_meV_per_atom": 29, "magnetic_order": "none"}, "notes_on_the_results": {"notes": ["The valence band comes within 0.02 eV of its top at Γ too.", "HSE06 puts the valence top near k = (0.35, 0, 0.33), so the holes' masses may differ from these.", "The remaining notes are on the crystal's structure and ground state.", "In r²SCAN+rVV10, a gap as narrow as this crystal's is often half the real one, or less."]}, "run_times": {"this_property": ["r²SCAN+rVV10 single point with band energies, 6 runs (10 atoms, 108 k-points): from 10 s (bands at 72 k-points) to 20 s (bands at 320 k-points) on 16 vCPUs, summing to 85 s.", "r²SCAN+rVV10 single point with band energies (10 atoms, 108 k-points, bands at 1 k-point): 16 s on 4 vCPUs (Intel Xeon).", "BoltzTraP2, band interpolation and Boltzmann transport (10 atoms, 4 bands, 690 irreducible k-points): 30 s on 4 vCPUs (AMD EPYC).", "Together these used 26 vCPU-minutes."]}}